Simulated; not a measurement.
{"formula": "ZnCrN2", "space_group": "Pna2_1", "property": "orbital make-up of the electronic states", "method": {"name": "r²SCAN, with Löwdin's projections of the states", "program": "our DFT code", "known_error": "In our tests on 61 crystals, our DFT code and VASP agreed within 0.05 eV on a centre and 1 point on a share nine times in ten, but another choice of orbitals often changes a share by 10 to 60% of itself, and typically moves a centre by 0.1 eV, or by 0.3 for an early metal's d and 0.7 for a metal's p."}, "notes": ["Our DFT code projects the states on free atoms' orbitals, made orthogonal by Löwdin's method, and our own script averages over energy, so counts and shares are approximate.", "A shell's centre is the mean energy of the middle 80% of its filled states, over all its element's atoms, and its marks are the means around their 10% and 90% points. Its count includes its share of the bonds, so a formally empty shell has one too.", "What a shell has below the lowest energy that is counted, as in the 2s bands of N, O and F, is left out, so its count can be short.", "In our tests against measurement (in arXiv:1505.05245 and arXiv:2007.11150), r²SCAN put the d states of Zn and Cd 1.6 to 3.2 eV too high.", "Energies are from the Fermi level, and states are counted down to −12 eV, or −17 for Zn 3d. A shell may have gaps between its marks, so its centre is a mean and needn't be a level. Weight in a distant band can pull a mark far out, and the centre too.", "Densities of states are of both spins, and are converged to about 5%, except beside narrow peaks and in dips. Those at the Fermi level are averaged over about 0.1 eV, so beside a steep edge they take in its tail.", "The rest of the states lies in shells that aren't named, such as most elements' outer s, or in no orbital, as between the atoms. Most metals' empty p shells aren't projected on, so their neighbours' counts and shares take in part of that weight.", "The remaining notes are on the crystal's structure and ground state.", "r²SCAN can give a metal moments that are too large, or that the real one lacks, and can choose the wrong order."], "caution": "The crystal's structure or ground state is in some doubt; see the notes after the results.", "structure": {"cell": {"a": 5.511, "b": 6.328, "c": 5.162}, "sites": [["Zn", "4a", 0.0891, 0.122, 0], ["Cr", "4a", 0.076, 0.6268, 0.0025], ["N", "4a", 0.0667, 0.612, 0.641], ["N", "4a", 0.1007, 0.1394, 0.6058]], "relaxed_in": "r²SCAN", "starting_structure": "a calculated one from the Materials Project"}, "values": {"filled_shells": {"Zn 3d": {"electrons_per_atom": 9.9, "centre_eV": -7.0, "lower_mark_eV": -7.5, "upper_mark_eV": -5.0}, "Cr 3d": {"electrons_per_atom": 4.3, "centre_eV": -3.52, "lower_mark_eV": -6.3, "upper_mark_eV": -0.8}, "N 2p": {"electrons_per_atom": 4.4, "centre_eV": -4.39, "lower_mark_eV": -7.1, "upper_mark_eV": -2.1}}, "states_at_the_fermi_level_per_eV_per_atom": 0.081, "mean_states_per_eV_per_atom_in_ranges_from_the_fermi_level": {"−1.5 to 0 eV": 0.3, "−0.3 to 0 eV": 0.2, "0 to 0.3 eV": 0.044, "0 to 1.5 eV": 0.32}, "shares_at_the_fermi_level_percent": {"Cr 3d": 54, "N 2p": 35, "Zn 3d": 2, "the rest": 10}, "states_at_the_fermi_level_per_eV_per_atom_of_its_element": {"Zn 3d": 0.005, "Cr 3d": 0.18, "N 2p": 0.056}}, "ground_state": {"method": "r²SCAN", "program": "our DFT code", "energy_above_hull_meV_per_atom": 57, "magnetic_order": "ferromagnetic"}, "notes_on_the_results": {"notes": ["Within 1.5 eV of the Fermi level the density of states, per eV and atom and averaged over about 0.1 eV, is highest (0.86) at +1.40 eV. Within 1.5 eV of the Fermi level it is lowest (0.045) at +0.15 eV.", "The remaining notes are on the crystal's structure and ground state.", "The ground state's bands, in r²SCAN, touch or overlap only slightly, and that functional can close a real gap."]}, "run_times": {"this_property": ["Our DFT code, r²SCAN single point with density of states (16 atoms, 294 k-points, 1,716-point k-mesh for the density of states, spin-polarised): 2.7 min on 16 vCPUs (AMD EPYC)."]}}